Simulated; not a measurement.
{"formula": "La2Si2O7", "space_group": "P1", "property": "point defect", "of": {"defect": "P on Si's site", "site": ["Si", "1a", 0.4614, 0.8725, 0.0539]}, "method": {"name": "HSE06 supercell at one k-point, with the atoms held where r²SCAN left them after a search in PBEsol, and corrected for its size", "program": "VASP 6.6.1, with our DFT code for the band gap and the permittivities, and pydefect 0.10.1 for the correction"}, "notes": ["Only the nearest neighbours are listed, so longer bonds may be left out.", "The remaining notes are on the crystal's structure and ground state.", "The gap in r²SCAN is typically 20 to 30% too narrow, by our tests."], "caution": "Some of these results are doubtful; see the notes after them.", "values": {"host_band_gap_eV": 6.16, "stable_charges": [1, -1], "transition_levels": [{"charges": "+1/-1", "above_valence_band_eV": 4.95, "below_conduction_band_eV": 1.21}]}, "structure": {"cell": {"a": 6.768, "b": 6.952, "c": 6.988, "alpha": 63.68, "beta": 88.03, "gamma": 88.82}, "sites": [["La", "1a", 0, 0, 0], ["La", "1a", 0.0624, 0.5271, 0.481], ["La", "1a", 0.3081, 0.003, 0.4921], ["La", "1a", 0.5745, 0.4412, 0.8538], ["Si", "1a", 0.1111, 0.4818, 0.9661], ["Si", "1a", 0.4614, 0.8725, 0.0539], ["Si", "1a", 0.5766, 0.4371, 0.3561], ["Si", "1a", 0.8082, 0.0183, 0.497], ["O", "1a", 0.0267, 0.6077, 0.0987], ["O", "1a", 0.2397, 0.6227, 0.7421], ["O", "1a", 0.2565, 0.2794, 0.0967], ["O", "1a", 0.3138, 0.9631, 0.857], ["O", "1a", 0.3205, 0.8202, 0.2652], ["O", "1a", 0.3667, 0.3552, 0.4779], ["O", "1a", 0.5556, 0.6257, 0.107], ["O", "1a", 0.6385, 0.0407, 0.01], ["O", "1a", 0.6437, 0.8488, 0.6441], ["O", "1a", 0.6755, 0.2317, 0.3233], ["O", "1a", 0.7085, 0.5079, 0.4982], ["O", "1a", 0.9316, 0.3906, 0.874], ["O", "1a", 0.9541, 0.9165, 0.3747], ["O", "1a", 0.9636, 0.1155, 0.6073]], "relaxed_in": "r²SCAN", "starting_structure": "a guess, made by putting other elements into another crystal's structure, and relaxing or resizing it with learned potentials"}, "ground_state": {"method": "r²SCAN", "program": "our DFT code", "energy_above_hull_meV_per_atom": 18, "magnetic_order": "none"}, "notes_on_the_results": {"notes": ["Charges from +1 to −1 were calculated, in a supercell of 66 atoms whose images lie 9.6 Å apart. There, at one mean-value k-point, away from Γ, VASP relaxed 14 defect structures with PBEsol, and then, with r²SCAN, the best at each charge that the defect held. A relaxation stops, often at its first step in the second functional, once it is predicted to gain under 4 meV more in the first or 8 meV in the second, and that gain is counted. One that runs out of steps may have up to 50 meV left. The size correction (after Kumagai and Oba) uses a static permittivity of 11.5 to 14.9 by axis. Of three sites it is on the one that is lowest at a charge of +1, by 0.22 and 0.58 eV in PBEsol. Its other charges were started only there, and on another site its levels may differ. Of the four sites that Si has, only three were calculated.", "VASP then ran HSE06 on four of the defect's structures and on the perfect cell, with the atoms held. Those are the states that were stable in r²SCAN or might become so, and the hybrid hasn't tested any other charge. The valence-band top is the perfect cell's highest level, moved by r²SCAN's step from its k-point to the true top, and the gap of 6.2 eV is HSE06's by our DFT code.", "As the Fermi level rises through the gap, the defect's charge goes from +1 to −1. (+1/−1) lies 4.95 eV above the valence-band top and 1.21 eV below the conduction-band bottom. It takes more than one electron at once (negative U), and there the charge 0 lies 0.64 eV higher.", "Counting from the valence-band top, the study from r²SCAN's energies, in the same gap, has (+1/−1) at 4.83 eV.", "At a charge of +1, it has 4 O at 1.51 to 1.62 Å, where Si had 4 O at 1.61 to 1.70 Å. At a charge of −1, it has 3 O at 1.57 to 1.70 Å, where Si had 4 O at 1.61 to 1.70 Å (of which 1 O is now 2.80 Å away), and one O atom has moved 1.8 Å away from the defect's site.", "Much of the conduction-band bottom lies on La, whose 4f levels r²SCAN misplaces, so the defect's levels are less sure than usual.", "HSE06 often makes so wide a gap too narrow, by a few tenths of an eV or, in the widest, by over 2 eV, so levels may lie further from one edge or both than is given, and one just inside the true gap may be missed.", "The remaining notes are on the crystal's structure and ground state.", "The crystal lies 18 meV per atom above another structure of this formula, in space group P4_1."], "on_the_method": {"known_error": "Twenty donors' levels were 0.13 eV from measured ones on average, but the eight deeper than 0.1 eV were 0.3 off and the worst 1.2."}}, "run_times": {"this_property": ["Our DFT code, r²SCAN single point (22 atoms, 36 k-points): 34 s on 4 vCPUs (Intel Xeon).", "Our DFT code, HSE06 single point with band energies (22 atoms, 3×3×3 k-mesh, bands at 2 k-points): 97 s on 16 vCPUs (AMD EPYC).", "Our DFT code, r²SCAN single point with band energies (22 atoms, 72 k-points, bands at 4 k-points): 18 s on 16 vCPUs (Intel Xeon).", "Our DFT code, r²SCAN DFPT Γ-point phonons, permittivity and Born charges with their ground state (22 atoms, 36 k-points, further k-points of its own for the field's response): 75 s on 16 vCPUs (AMD EPYC).", "pydefect, finite-size charge corrections, 23 runs: 2 to 3 s each on 4 vCPUs, summing to 56 s.", "Its runs, timed or not, include those on the perfect crystal, and the semilocal search for the defect's structures."]}}